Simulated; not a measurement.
{"formula": "Pb2TmSbO6", "space_group": "R-3", "property": "lattice thermal conductivity", "of": {"temperature_K": 300}, "method": {"name": "harmonic phonons by finite displacements in r²SCAN", "program": "Our DFT code for the forces and phonopy 4.13 for the interpolation, with our own scripts for the force constants and sums", "known_error": "In our tests of r²SCAN, 11 of 136 crystals with a measured structure had an imaginary mode, and in 7 crystals whose lowest mode was at 20i to 73i cm⁻¹, VASP's lay within 9 cm⁻¹ of it."}, "notes": ["Wavevectors q are in the reciprocal axes of the conventional cell.", "The vibrations are calculated without spin–orbit coupling, which can shift them with such heavy atoms.", "Our tests of these vibrations against measurement had no crystal with a partly filled 4f shell in the core.", "The remaining notes are on the crystal's structure and ground state.", "Tm is calculated as trivalent, with its 4f electrons held in the core, so their moment and levels are left out. Its PAW file is pslibrary's, regenerated with an added f projector that was set by agreement with VASP.", "Tm's empty 4f level may really lie below the conduction band, and narrow the gap.", "The gap in r²SCAN is usually too narrow, unless a real 4f level lies inside it.", "With spin–orbit coupling a gap in r²SCAN is usually too narrow, so it needn't be nearer the real one than the gap without.", "The ground state's values with spin–orbit coupling are our DFT code's without it, plus the changes that VASP finds in r²SCAN, since our DFT code can't add it with our PAW files that hold 4f electrons in the core."], "caution": "Some of these results are doubtful; see the notes after them.", "values": {"conductivity_W_per_m_K": null}, "structure": {"cell": {"a": 5.887, "c": 14.068}, "sites": [["Pb", "6c", 0, 0, 0.2615], ["Tm", "3a", 0, 0, 0], ["Sb", "3b", 0, 0, 0.5], ["O", "18f", 0.0266, 0.4532, 0.2504]], "relaxed_in": "r²SCAN", "starting_structure": "a calculated one from the Materials Project"}, "ground_state": {"method": "r²SCAN", "program": "our DFT code", "energy_above_hull_meV_per_atom": 24, "magnetic_order_without_4f_moments": "none"}, "notes_on_the_results": {"notes": ["No conductivity was calculated, since the Boltzmann equation needs every phonon to be real.", "There are imaginary modes at 1 of the 4 wavevectors that were calculated. The lowest calculated mode is 12i cm⁻¹ at q = (1/2, 0, 1/2). It has 67% of its kinetic energy on Pb and 32% on O. O moves furthest. So the crystal would probably distort at 0 K, unless zero-point motion prevents it. Heat can make such a structure stable, which harmonic phonons can't show.", "The remaining notes are on the crystal's structure and ground state.", "Another structure of this formula, one from the Materials Project in space group C2/c, lies 7 meV per atom below the crystal.", "The ground state's band edges weren't searched for again with spin–orbit coupling, so its gap with that may be too wide."]}, "run_times": {"this_property": ["Our DFT code, r²SCAN single point, 51 runs: from 8 s (10 atoms, 4×4×4 k-mesh) to 38 s (20 atoms, 32 k-points) on 4 vCPUs (AMD EPYC), summing to 16 min.", "Our DFT code, r²SCAN DFPT permittivity and Born charges with their ground state (10 atoms, 4×4×4 k-mesh, 6×6×6 k-mesh for the field's response in a reduced basis, 8×8×8 k-mesh for the sum of the electric susceptibility): 79 s on 16 vCPUs (AMD EPYC).", "phonopy, phonon spectrum and thermal properties from given force constants (10 atoms): 4 s on 4 vCPUs (AMD EPYC).", "phonopy, phonon density of states from given force constants (10 atoms): 3 s on 4 vCPUs (AMD EPYC).", "Together these used 87 vCPU-minutes."]}}